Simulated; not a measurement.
{"formula": "C26H32CaN2O14P2", "space_group": "P-1", "property": "refractive index and optical absorption", "method": {"name": "r²SCAN+rVV10 by independent particles, moved to HSE06's gap, without excitons, local fields, phonons or spin–orbit coupling", "program": "dft", "known_error": "In our tests on three crystals of molecules or rare-gas atoms the refractive index was 6 to 9% too high, partly because their relaxed cells are denser than the measured ones."}, "notes": ["Local fields, which are strong in a molecule or a molecular ion, would lower the index most along its bonds, and can halve the birefringence, though they hardly changed a carbonate's.", "The onsets rest on HSE06's gap, which is too narrow in such crystals, and leave out excitons, which lower a real edge and so take back much of that error, or reverse it. In our two tests, that gap lay 0.3 and 0.4 eV above the measured edge of absorption.", "Coordinates of k are in the reciprocal axes of the conventional cell.", "The remaining notes are on the crystal's structure and ground state.", "In a crystal of molecules, the gap in r²SCAN+rVV10 was typically 35 to 45% narrower than by G₀W₀ in our tests."], "values": {"refractive_index_at_long_wavelengths": 1.74, "electronic_permittivity": 3.01, "refractive_index_at_589_nm": 1.78, "refractive_index_at_589_nm_by_polarisation": {"at 45° from a": 1.56, "nearly perpendicular to the ac plane": 1.82, "at 39° from c": 1.94}, "birefringence_at_long_wavelengths": 0.33, "birefringence_at_589_nm": 0.379, "abbe_number": 22, "onset_of_direct_absorption_at_1_per_μm_eV": 4.07, "onset_above_band_gap_eV": 0.49, "onset_of_direct_absorption_at_10_per_μm_eV": 4.3, "direct_absorption_at_589_nm_per_μm": 0, "efficiency_of_an_ideal_solar_cell_0.5_μm_thick_by_direct_absorption_percent": 0.3}, "structure": {"cell": {"a": 4.907, "b": 6.527, "c": 22.357, "alpha": 85.75, "beta": 83.42, "gamma": 84.72}, "sites": [["Ca", "1a", 0, 0, 0], ["C", "2i", -0.0014, 0.997, 0.2945], ["C", "2i", 0.0789, 0.282, 0.7644], ["C", "2i", 0.0532, 0.7918, 0.2803], ["C", "2i", 0.0928, 0.5285, 0.5213], ["C", "2i", 0.1681, 0.3929, 0.5692], ["C", "2i", 0.1938, 0.8743, 0.7351], ["C", "2i", 0.158, 0.0755, 0.3393], ["C", "2i", 0.2026, 0.7205, 0.5153], ["C", "2i", 0.2711, 0.1538, 0.7935], ["C", "2i", 0.3328, 0.9492, 0.7787], ["C", "2i", 0.3508, 0.4494, 0.6065], ["C", "2i", 0.381, 0.7653, 0.5553], ["C", "2i", 0.4536, 0.1862, 0.1907], ["P", "2i", 0.4395, 0.7109, 0.8843], ["O", "2i", 0.2152, 0.553, 0.8794], ["O", "2i", 0.1999, 0.3066, 0.9883], ["O", "2i", 0.1812, 0.2755, 0.3329], ["O", "2i", 0.2559, 0.8594, 0.0792], ["O", "2i", 0.2637, 0.9609, 0.3778], ["O", "2i", 0.3231, 0.8813, 0.9241], ["O", "2i", 0.3145, 0.4227, 0.0944], ["N", "2i", 0.4579, 0.6315, 0.5997], ["H", "2i", 0.0333, 0.44, 0.7766], ["H", "2i", 0.0129, 0.5956, 0.8852], ["H", "2i", 0.086, 0.2441, 0.5784], ["H", "2i", 0.2134, 0.4006, 0.9525], ["H", "2i", 0.158, 0.8336, 0.4791], ["H", "2i", 0.2597, 0.3725, 0.0221], ["H", "2i", 0.2371, 0.7158, 0.7231], ["H", "2i", 0.2007, 0.6926, 0.3038], ["H", "2i", 0.2928, 0.7104, 0.0859], ["H", "2i", 0.3753, 0.2135, 0.8279], ["H", "2i", 0.2788, 0.0988, 0.1853], ["H", "2i", 0.3222, 0.3126, 0.3619], ["H", "2i", 0.4168, 0.343, 0.6426], ["H", "2i", 0.4311, 0.92, 0.0781], ["H", "2i", 0.3745, 0.3161, 0.2177], ["H", "2i", 0.4707, 0.9121, 0.5523]], "relaxed_in": "r²SCAN+rVV10", "starting_structure": "a measured one from the Crystallography Open Database"}, "ground_state": {"method": "r²SCAN+rVV10", "program": "dft", "energy_above_hull_meV_per_atom": 151, "magnetic_order": "none"}, "notes_on_the_results": {"notes": ["Every transition is moved up by 0.76 eV, which makes the least direct gap 3.58 eV, as in HSE06. That is also its band gap.", "The transition across r²SCAN+rVV10's least direct gap, at the zone-boundary point k = (0.5, 0.5, 0.5), is weak: its Kane energy 2|p|²/m is 0.03 eV, as a mean over polarisations. That is summed over the 2 transitions within about 0.03 eV of the lowest. The first transition at that point whose mean Kane energy is 1 eV or more lies 0.53 eV higher.", "Direct absorption that is under 1 per μm, but can still matter in a thick piece, begins at the least direct gap of 3.58 eV.", "Some polarisation reaches 1 per μm at 3.68 eV, and at 4.32 eV all of them do, a spread of 0.63 eV. The first polarisation lies at 39° from c and the last at 49° from c, 86° apart. In between, the strongest absorption falls back to 0.74 per μm, at 3.86 eV.", "Up to 11 eV, the mean ε₂, smoothed by 0.1 eV, has 5 peaks, of which the lowest in energy and the most prominent are 2.9 at 5.0 eV, 2.7 at 5.6 eV, 2.9 at 6.3 eV and 1.1 at 7.7 eV."]}, "run_times": {"this_property": ["HSE06 single point with band energies (77 atoms, 18 k-points, bands at 6 k-points): 64 s on 32 vCPUs (Intel Xeon).", "r²SCAN+rVV10 single point with independent-particle optics (77 atoms, 30 k-points, 307 bands, k·p interpolation between the k-points): 85 s on 16 vCPUs (Intel Xeon).", "r²SCAN+rVV10 single point with independent-particle optics (77 atoms, 30 k-points, 1 k-point for the optics, 110 empty bands): 71 s on 16 vCPUs (Intel Xeon).", "Together these used 76 vCPU-minutes."]}}